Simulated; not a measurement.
{"formula": "Eu2(C4O4)2(C2O4)·4H2O", "space_group": "P2_1/c", "property": "band gap", "method": {"name": "HSE06, without phonons or spin–orbit coupling", "program": "dft", "known_error": "We have no test on trivalent europium, whose empty 4f level may set the gap, and in our tests on three chalcogenides of divalent europium, whose gaps start from 4f levels, HSE06 was 1 to 1.5 eV narrower than the measured gap."}, "notes": ["HSE06's band edges were sought on its k-mesh, at points where the ground state's bands lie at or near their edges, and where its own levels pointed to a narrower gap. So a place that symmetry doesn't fix is usually taken from those bands, and is only rough.", "HSE06 with spin–orbit coupling isn't set up here for magnets.", "Spin–orbit coupling, which is left out, splits a partly filled f shell, and may change this gap markedly.", "Coordinates of k are in the reciprocal axes of the conventional cell.", "The remaining notes are on the crystal's structure and ground state.", "r²SCAN puts Eu's filled 4f levels too high, which narrows the gap of a compound of divalent Eu or closes it, and its volume can be 5% too small. It also binds trivalent Eu too weakly, by about 0.6 eV for each Eu atom beyond its usual error, in our test against measurement.", "r²SCAN+rVV10 can choose the wrong magnetic order, or give one to a crystal that really has none."], "caution": "The crystal's structure or ground state is in some doubt; see the notes after the results.", "structure": {"cell": {"a": 9.633, "b": 9.622, "c": 9.932, "beta": 119.43}, "sites": [["Eu", "4e", 0.2327, 0.0579, 0.3681], ["H", "4e", -0.0171, 0.1292, 0.0436], ["H", "4e", 0.043, 0.7344, 0.3545], ["H", "4e", 0.1617, 0.1225, 0.8593], ["H", "4e", 0.2409, 0.1723, 0.0351], ["C", "4e", 0.0694, 0.0162, 0.5827], ["C", "4e", 0.2922, 0.6464, 0.6502], ["C", "4e", 0.3279, 0.7474, 0.0656], ["C", "4e", 0.4509, 0.6588, 0.7815], ["C", "4e", 0.4919, 0.7351, 0.2003], ["O", "4e", 0.0351, 0.0106, 0.6901], ["O", "4e", 0.0409, 0.1823, 0.1399], ["O", "4e", 0.1755, 0.5732, 0.63], ["O", "4e", 0.2022, 0.0443, 0.5971], ["O", "4e", 0.2054, 0.2018, 0.9296], ["O", "4e", 0.2486, 0.6907, 0.9371], ["O", "4e", 0.3874, 0.1642, 0.263], ["O", "4e", 0.4875, 0.1011, 0.5902]], "relaxed_in": "r²SCAN+rVV10", "starting_structure": "a measured one from the Crystallography Open Database"}, "values": {"band_gap_eV": 1.57, "gap_type": "direct", "valence_top_at": "near k = (0.03, 0, 0.48)", "conduction_bottom_at": "near k = (0.03, 0, 0.48)", "least_direct_gap_eV": 1.57, "band_gap_with_spin_orbit_eV": null}, "ground_state": {"method": "r²SCAN+rVV10", "program": "dft", "energy_above_hull_meV_per_atom": 170, "band_gap_eV": 0.12, "magnetic_order": "ferromagnetic", "kind_of_order_is_decided_in_this_method": false}, "notes_on_the_results": {"notes": ["Both edges belong to the majority spin.", "The conduction bands are as low at Γ, to within 0.01 eV.", "The remaining notes are on the crystal's structure and ground state.", "Its Eu has a moment of about 6 μB, which marks it as trivalent, or nearly so. The real trivalent ion has no moment in its ground state, since its orbital moment, which is left out here, cancels its spin. r²SCAN+rVV10 also puts its one empty majority-spin 4f level at or just above the Fermi level, which closes any real gap or makes it far too narrow.", "The magnetic order is undecided, since the lowest states are too close to rank with confidence."]}, "run_times": {"this_property": ["HSE06 single point with band energies (72 atoms, 8 k-points, bands at 9 k-points, spin-polarised): 1.9 min on 32 vCPUs (AMD EPYC)."]}}